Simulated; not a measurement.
{"material": "amorphous Al₀.₅Ti₀.₅O₁.₅N₀.₁₇ on monolayer MoS₂", "family": "amorphous insulators on monolayer channels", "design": {"channel": "MoS2", "host": "Ti", "guest": "Al", "share": 0.5, "nitrogen": 0.1}, "what": "one periodic stack of amorphous Al₀.₅Ti₀.₅O₁.₅N₀.₁₇ and monolayer MoS₂, with two interfaces", "formula": "Al24Mo12Ti24H8N8O76S24", "method": "A stack is periodic, with one perfect trigonal prismatic sheet of 12 formula units between the two faces of a film of the insulator. The film was melted and quenched alone by the learned potential PET-MAD, with every mass set to 25 u, and four hydrogens on each face, which extra anions balance (two H₂O in an oxide). Restraints kept it within 21 Å, the anions apart, and each hydrogen on an anion near its face. That potential, with D3's dispersion, laid the sheet on the film and set the stack's height. Then r²SCAN+rVV10 relaxed its atoms for up to about eight steps at Γ, and r²SCAN at one other k-point lined up the sheet and the film's middle by the potentials at their atoms. The insulator's edges are medians over 6 cells of the glass alone, which PET-MAD quenched and r²SCAN relaxed. They are from PBE0 with 1/ε∞ of exact exchange, in one snapshot of PET-MAD's zero-point and 300 K vibrations. The sheet is cut from the 2H crystal, as r²SCAN+rVV10 relaxes that. Its edges are the free sheet's in HSE06, each moved as spin–orbit coupling moves r²SCAN's. The code is our DFT code, but for the crystal, the spin–orbit shifts and the glass's ε∞, which are VASP's.", "check_against_measurements": {"summary": "This method failed its check, against 20 barriers for holes by photoemission on MoS₂ and WS₂ of one or more layers. A change of insulator was 1.31 eV off (root mean square), where 0.5 was allowed and predicting no change gives 1.28. The values were 1.0 eV off, and the worst, one each of TiO₂ and ZnO, 2.5 eV. Three changes of channel on silica were 0.95 eV off, against 0.57. Six conduction edges by internal photoemission were from 0.4 eV too low to 1.4 eV too high. These figures are from before hydrogen was tethered to the anions in the melt. The channel's gap, which the barrier for electrons subtracts, is unchecked, as are the density, the permittivity and the bonds.", "properties": {}}, "caveats": ["The barriers rest on the dipoles of the film's faces, which the potential and the assumed amount of hydrogen set, and the standard errors leave that out. The potential feels no long-range field, and nothing keeps a film unpolarised. So a stack's barriers are for the film's middle, between faces whose own can differ by 2 eV. An insulator that is grown on a sheet may meet it quite differently, and its screening of the sheet's gap isn't included.", "A stack has a gap if r²SCAN gives it over 0.3 eV at its one k-point. The others are averaged in, and the mean is unsound if they are the majority.", "By our own rule, a cell is partly crystallised if its cations' strongest Bragg peak is over half a perfect crystal's. Glassy ones have 0.15 to 0.4 of it, and some lie between.", "The hybrid's gaps of these glasses can miss those of real films by about 2 eV either way. Silica's is 9.9 eV against a measured 8.9 (Afanas'ev and Stesmans, 2000).", "The quick quench leaves defects in some films, such as molecules of water, or silicon with under four anions."], "against_photoemission": "This very pair wasn't compared. In the check's Al₂O₃ on monolayer MoS₂, the insulator's conduction edge over the channel's valence edge is 0.31 eV above one group's measured value, and the barrier for holes is 0.61 eV below one group's measured value. In the check's Al₂O₃ on multilayer MoS₂, the barrier for holes is within 0.1 eV of the median of 2 series of measurements (whose values span 0.0 eV). In the check's TiO₂ on monolayer MoS₂, the barrier for holes is within 0.1 eV of one group's measured value. In the check's TiO₂ on multilayer MoS₂, the barrier for holes is 2.49 eV above one group's measured value. Those two groups' measurements conflict by about 2.5 eV, once the calculated change with thickness is allowed for. In the check's Al₀.₅₇Hf₀.₄₃O₁.₇₂ on multilayer MoS₂, the barrier for holes is 0.18 eV below one group's measured value. In the check's Al₀.₇₁Hf₀.₂₉O₁.₆₅ on multilayer MoS₂, the barrier for holes is 0.25 eV below one group's measured value. Nitrogen moves the valence edge, and this design may miss by another amount.", "this_stack": {"electron_barrier_ev": 1.229, "hole_barrier_ev": 1.556, "r2scan_gap_at_one_k_point_ev": 2.122}, "mean_of_all_stacks": {"electron_barrier_ev": 1.05, "hole_barrier_ev": 1.733, "percent_with_a_gap": 100.0}, "partly_crystallised": false, "strongest_bragg_peak_of_the_cations": 0.224, "closest_pair_across_without_hydrogen": {"atoms": "S–O", "angstrom": 3.0}, "hydrogens_on_no_anion": 0, "oxygens_with_two_or_more_hydrogens": 0, "quench_ps": 14.7, "structure_from_learned_potential": {"lattice_angstrom": [[11.0, 0.0, 0.0], [-5.5, 9.526, 0.0], [0.0, 0.0, 24.68]], "sites_fractional": [["Mo", 0.1609, 0.6488, 0.0457], ["S", 0.8261, 0.3139, 0.9834], ["S", 0.8274, 0.3165, 0.1094], ["Mo", 0.3266, 0.9827, 0.0467], ["S", 0.9935, 0.6492, 0.9828], ["S", 0.9929, 0.6464, 0.1081], ["Mo", 0.1604, 0.1492, 0.0464], ["S", 0.8243, 0.8137, 0.9858], ["S", 0.8271, 0.815, 0.1102], ["Mo", 0.3268, 0.4821, 0.0466], ["S", 0.9923, 0.1483, 0.9838], ["S", 0.9945, 0.1504, 0.1098], ["Mo", 0.493, 0.8155, 0.0474], ["S", 0.1607, 0.4816, 0.9831], ["S", 0.1601, 0.4827, 0.1092], ["Mo", 0.4929, 0.3154, 0.0467], ["S", 0.1602, 0.9825, 0.9835], ["S", 0.1601, 0.9831, 0.1095], ["Mo", 0.6579, 0.6474, 0.0475], ["S", 0.3269, 0.3159, 0.9836], ["S", 0.3264, 0.3156, 0.1097], ["Mo", 0.8262, 0.9825, 0.0477], ["S", 0.4934, 0.6496, 0.9842], ["S", 0.4921, 0.6484, 0.1102], ["Mo", 0.6598, 0.1487, 0.0473], ["S", 0.3286, 0.8174, 0.9836], ["S", 0.3256, 0.816, 0.1096], ["Mo", 0.8256, 0.481, 0.0457], ["S", 0.4939, 0.1493, 0.9843], ["S", 0.4927, 0.1492, 0.1098], ["Mo", 0.9941, 0.8154, 0.0467], ["S", 0.6583, 0.4825, 0.9836], ["S", 0.66, 0.4814, 0.1097], ["Mo", 0.9937, 0.3157, 0.0464], ["S", 0.6598, 0.9819, 0.9852], ["S", 0.6593, 0.9825, 0.1107], ["O", 0.3606, 0.7421, 0.8529], ["O", 0.5052, 0.5737, 0.7818], ["O", 0.6833, 0.8688, 0.6038], ["O", 0.3198, 0.7841, 0.4977], ["O", 0.0723, 0.7899, 0.5171], ["Al", 0.2698, 0.2076, 0.7021], ["O", 0.2514, 0.033, 0.6976], ["O", 0.8363, 0.9951, 0.4715], ["O", 0.9352, 0.6736, 0.7069], ["O", 0.5866, 0.2246, 0.4396], ["Ti", 0.5231, 0.8087, 0.3784], ["Al", 0.769, 0.6525, 0.6589], ["Al", 0.7974, 0.0974, 0.4306], ["Ti", 0.5888, 0.1735, 0.5955], ["Al", 0.6611, 0.748, 0.7698], ["Ti", 0.4961, 0.9114, 0.8274], ["O", 0.3936, 0.3983, 0.6906], ["Al", 0.0189, 0.3649, 0.5032], ["N", 0.1692, 0.8962, 0.3089], ["Ti", 0.347, 0.6112, 0.8002], ["O", 0.8992, 0.1773, 0.3723], ["O", 0.2253, 0.6216, 0.7521], ["Ti", 0.477, 0.4887, 0.4766], ["O", 0.3585, 0.2984, 0.4474], ["N", 0.9413, 0.2022, 0.8118], ["O", 0.6186, 0.4781, 0.5035], ["Ti", 0.757, 0.3613, 0.4701], ["Al", 0.9749, 0.6033, 0.3798], ["Al", 0.6771, 0.4637, 0.5706], ["O", 0.0033, 0.9513, 0.7287], ["Ti", 0.708, 0.8223, 0.3001], ["Ti", 0.2435, 0.6449, 0.6533], ["Ti", 0.053, 0.369, 0.3465], ["O", 0.9034, 0.8275, 0.6352], ["O", 0.0337, 0.3071, 0.5729], ["O", 0.4378, 0.9968, 0.7677], ["O", 0.8459, 0.2537, 0.4685], ["O", 0.1991, 0.3369, 0.3734], ["N", 0.1609, 0.7526, 0.3978], ["Ti", 0.7928, 0.5484, 0.7698], ["Al", 0.131, 0.2572, 0.8068], ["O", 0.3356, 0.3794, 0.5478], ["Ti", 0.2273, 0.6529, 0.4392], ["Al", 0.3135, 0.6458, 0.5401], ["N", 0.0127, 0.6152, 0.3044], ["O", 0.1307, 0.217, 0.7365], ["O", 0.6492, 0.1742, 0.3294], ["N", 0.3735, 0.6464, 0.404], ["O", 0.4289, 0.4241, 0.3015], ["Al", 0.407, 0.1676, 0.4531], ["Al", 0.5401, 0.2127, 0.7908], ["O", 0.7948, 0.7054, 0.798], ["O", 0.7503, 0.9957, 0.2841], ["Ti", 0.4272, 0.4003, 0.6162], ["O", 0.2766, 0.7577, 0.2408], ["O", 0.6733, 0.7452, 0.6979], ["O", 0.5382, 0.1171, 0.6725], ["Al", 0.8883, 0.3178, 0.7778], ["O", 0.0761, 0.7937, 0.796], ["O", 0.4851, 0.6508, 0.5137], ["Ti", 0.9624, 0.9454, 0.4818], ["N", 0.6074, 0.5706, 0.6074], ["O", 0.1884, 0.7761, 0.6914], ["O", 0.8113, 0.5155, 0.4185], ["O", 0.7182, 0.8172, 0.375], ["Al", 0.6112, 0.8566, 0.6739], ["Ti", 0.1485, 0.2284, 0.562], ["O", 0.4679, 0.0098, 0.5717], ["O", 0.2262, 0.2189, 0.6276], ["Ti", 0.3614, 0.5173, 0.3404], ["Al", 0.9996, 0.6298, 0.555], ["O", 0.3078, 0.0634, 0.5074], ["O", 0.4365, 0.8274, 0.6748], ["O", 0.0058, 0.0267, 0.5541], ["O", 0.9097, 0.9408, 0.8728], ["Al", 0.1763, 0.223, 0.428], ["Al", 0.5638, 0.6952, 0.5789], ["N", 0.1479, 0.0974, 0.8293], ["O", 0.1742, 0.9104, 0.6082], ["O", 0.1928, 0.5159, 0.4955], ["O", 0.4118, 0.2462, 0.7583], ["O", 0.9445, 0.1088, 0.6494], ["O", 0.5241, 0.3054, 0.6069], ["O", 0.6383, 0.4093, 0.8037], ["O", 0.5331, 0.807, 0.7783], ["O", 0.0341, 0.7764, 0.2105], ["O", 0.5043, 0.1124, 0.8521], ["O", 0.9466, 0.4848, 0.5116], ["O", 0.2442, 0.4312, 0.8243], ["O", 0.6759, 0.5073, 0.7096], ["Ti", 0.2366, 0.7704, 0.3126], ["Ti", 0.9225, 0.0845, 0.7287], ["Al", 0.5263, 0.0706, 0.3764], ["O", 0.1756, 0.6705, 0.5851], ["O", 0.8108, 0.7589, 0.2686], ["O", 0.926, 0.7468, 0.3677], ["O", 0.9395, 0.3173, 0.2885], ["Al", 0.8264, 0.03, 0.8424], ["Ti", 0.3801, 0.9602, 0.6997], ["O", 0.4269, 0.8883, 0.3438], ["Al", 0.7927, 0.1603, 0.312], ["Al", 0.0834, 0.6661, 0.7502], ["O", 0.7025, 0.2355, 0.7622], ["O", 0.6162, 0.9932, 0.4141], ["Ti", 0.9836, 0.8876, 0.799], ["Al", 0.5105, 0.4339, 0.7479], ["O", 0.9403, 0.5, 0.7807], ["Ti", 0.7623, 0.6728, 0.4111], ["N", 0.0935, 0.0288, 0.4249], ["Ti", 0.0787, 0.8686, 0.6708], ["O", 0.8483, 0.5765, 0.5972], ["O", 0.913, 0.2682, 0.7122], ["O", 0.3584, 0.0573, 0.3951], ["Al", 0.9634, 0.2914, 0.6405], ["Ti", 0.1602, 0.9232, 0.3845], ["Al", 0.7146, 0.1718, 0.6963], ["O", 0.8252, 0.7539, 0.4735], ["O", 0.5116, 0.708, 0.3117], ["O", 0.042, 0.4821, 0.3998], ["O", 0.3851, 0.6358, 0.6054], ["Al", 0.8768, 0.9585, 0.6072], ["O", 0.0966, 0.2511, 0.4845], ["O", 0.8134, 0.9348, 0.7817], ["O", 0.6586, 0.9801, 0.864], ["O", 0.6887, 0.3144, 0.5404], ["O", 0.5625, 0.5545, 0.4106], ["O", 0.7187, 0.0161, 0.7056], ["O", 0.1113, 0.4698, 0.6576], ["O", 0.2194, 0.5247, 0.3094], ["Ti", 0.9822, 0.7663, 0.2808], ["Ti", 0.2547, 0.9024, 0.5419], ["O", 0.7756, 0.2326, 0.6281], ["H", 0.1236, 0.7795, 0.2067], ["H", 0.4964, 0.3964, 0.3105], ["H", 0.9904, 0.5328, 0.2795], ["H", 0.2921, 0.6817, 0.231], ["H", 0.5443, 0.1542, 0.8866], ["H", 0.1517, 0.0833, 0.8699], ["H", 0.2414, 0.1143, 0.8139], ["H", 0.8667, 0.8758, 0.9026]]}, "structure_after_r2scan": {"lattice_angstrom": [[11.0, 0.0, 0.0], [-5.5, 9.526, 0.0], [0.0, 0.0, 24.68]], "sites_fractional": [["Mo", 0.0756, 0.602, 0.0428], ["S", 0.7414, 0.268, 0.9793], ["S", 0.7435, 0.2699, 0.106], ["Mo", 0.2429, 0.9354, 0.0438], ["S", 0.9096, 0.6025, 0.9792], ["S", 0.9081, 0.601, 0.1058], ["Mo", 0.0761, 0.1024, 0.0422], ["S", 0.7425, 0.7687, 0.9798], ["S", 0.7429, 0.7691, 0.106], ["Mo", 0.2426, 0.4354, 0.0425], ["S", 0.9086, 0.1031, 0.9792], ["S", 0.9097, 0.1028, 0.1057], ["Mo", 0.4089, 0.7682, 0.0436], ["S", 0.0764, 0.4362, 0.9792], ["S", 0.076, 0.4353, 0.1059], ["Mo", 0.4092, 0.2689, 0.0429], ["S", 0.0784, 0.9352, 0.9801], ["S", 0.0755, 0.9366, 0.1062], ["Mo", 0.5756, 0.6016, 0.0428], ["S", 0.243, 0.269, 0.979], ["S", 0.2421, 0.2685, 0.1058], ["Mo", 0.7423, 0.9359, 0.0427], ["S", 0.4094, 0.6027, 0.9796], ["S", 0.4091, 0.6008, 0.1064], ["Mo", 0.5758, 0.1019, 0.0435], ["S", 0.2432, 0.7693, 0.98], ["S", 0.2418, 0.7678, 0.1064], ["Mo", 0.7422, 0.4355, 0.0423], ["S", 0.4091, 0.1014, 0.9803], ["S", 0.4097, 0.103, 0.1068], ["Mo", 0.91, 0.7689, 0.0429], ["S", 0.5751, 0.4351, 0.9792], ["S", 0.5763, 0.4355, 0.106], ["Mo", 0.9094, 0.2694, 0.0425], ["S", 0.5733, 0.9342, 0.9806], ["S", 0.5765, 0.9354, 0.1068], ["O", 0.3904, 0.7591, 0.8581], ["O", 0.5292, 0.5868, 0.7834], ["O", 0.706, 0.881, 0.605], ["O", 0.3435, 0.7938, 0.4989], ["O", 0.0997, 0.796, 0.5179], ["Al", 0.2939, 0.2192, 0.7045], ["O", 0.2752, 0.0444, 0.6984], ["O", 0.8456, 0.0149, 0.4698], ["O", 0.9575, 0.6875, 0.7087], ["O", 0.6108, 0.2512, 0.444], ["Ti", 0.5443, 0.8189, 0.3783], ["Al", 0.7911, 0.6666, 0.661], ["Al", 0.8059, 0.1177, 0.4296], ["Ti", 0.6114, 0.1848, 0.598], ["Al", 0.6846, 0.7613, 0.7718], ["Ti", 0.5236, 0.9266, 0.8311], ["O", 0.4175, 0.4094, 0.6925], ["Al", 0.0375, 0.3756, 0.5042], ["N", 0.1886, 0.9005, 0.3064], ["Ti", 0.3733, 0.6252, 0.8055], ["O", 0.9096, 0.1966, 0.3719], ["O", 0.2507, 0.6371, 0.7597], ["Ti", 0.5046, 0.5005, 0.4778], ["O", 0.3815, 0.3128, 0.4464], ["N", 0.9668, 0.2145, 0.8138], ["O", 0.6497, 0.4923, 0.5055], ["Ti", 0.7762, 0.3819, 0.4736], ["Al", 0.9954, 0.6188, 0.3815], ["Al", 0.7007, 0.476, 0.5741], ["O", 0.0266, 0.9632, 0.7307], ["Ti", 0.7318, 0.837, 0.3001], ["Ti", 0.2676, 0.6585, 0.6528], ["Ti", 0.067, 0.3856, 0.3469], ["O", 0.9265, 0.8411, 0.6369], ["O", 0.0563, 0.3205, 0.5744], ["O", 0.4602, 0.0082, 0.7703], ["O", 0.8641, 0.2707, 0.4698], ["O", 0.2127, 0.3546, 0.3745], ["N", 0.1842, 0.7672, 0.3977], ["Ti", 0.8182, 0.5629, 0.7705], ["Al", 0.1568, 0.2708, 0.8096], ["O", 0.358, 0.3883, 0.5489], ["Ti", 0.2457, 0.6651, 0.44], ["Al", 0.3367, 0.6539, 0.5398], ["N", 0.0226, 0.6186, 0.3062], ["O", 0.1561, 0.2298, 0.7392], ["O", 0.6606, 0.1829, 0.3234], ["N", 0.3945, 0.6597, 0.4052], ["O", 0.4355, 0.4289, 0.3037], ["Al", 0.4282, 0.1787, 0.4505], ["Al", 0.5641, 0.2251, 0.7927], ["O", 0.8176, 0.7182, 0.7995], ["O", 0.7699, 0.0088, 0.2841], ["Ti", 0.4493, 0.4117, 0.6183], ["O", 0.2854, 0.753, 0.2381], ["O", 0.698, 0.7592, 0.6999], ["O", 0.5618, 0.128, 0.6752], ["Al", 0.912, 0.3294, 0.7803], ["O", 0.0994, 0.8048, 0.7982], ["O", 0.508, 0.6593, 0.5144], ["Ti", 0.9808, 0.9784, 0.4796], ["N", 0.6298, 0.583, 0.6091], ["O", 0.2109, 0.7843, 0.6935], ["O", 0.8356, 0.5388, 0.4213], ["O", 0.7416, 0.8345, 0.3751], ["Al", 0.6347, 0.8688, 0.6753], ["Ti", 0.1707, 0.2412, 0.5635], ["O", 0.489, 0.0214, 0.5741], ["O", 0.2483, 0.2315, 0.6292], ["Ti", 0.3766, 0.5318, 0.3409], ["Al", 0.0226, 0.6407, 0.5577], ["O", 0.3305, 0.0727, 0.505], ["O", 0.4592, 0.8375, 0.677], ["O", 0.0242, 0.0411, 0.5546], ["O", 0.9284, 0.9433, 0.8751], ["Al", 0.1996, 0.2406, 0.4277], ["Al", 0.5869, 0.7073, 0.5796], ["N", 0.1686, 0.1075, 0.8321], ["O", 0.1955, 0.9179, 0.6093], ["O", 0.2131, 0.5249, 0.4959], ["O", 0.4347, 0.257, 0.7603], ["O", 0.9695, 0.122, 0.6514], ["O", 0.5463, 0.3177, 0.6105], ["O", 0.6623, 0.423, 0.8041], ["O", 0.5588, 0.8217, 0.7819], ["O", 0.0473, 0.7615, 0.2086], ["O", 0.5336, 0.1291, 0.8547], ["O", 0.9692, 0.4978, 0.5139], ["O", 0.2714, 0.4439, 0.8284], ["O", 0.699, 0.5198, 0.711], ["Ti", 0.2515, 0.7679, 0.3103], ["Ti", 0.9479, 0.0971, 0.7309], ["Al", 0.5322, 0.0679, 0.3658], ["O", 0.1974, 0.6782, 0.5864], ["O", 0.8346, 0.7738, 0.2685], ["O", 0.954, 0.7677, 0.3686], ["O", 0.9596, 0.3315, 0.287], ["Al", 0.8533, 0.0432, 0.8457], ["Ti", 0.4032, 0.971, 0.7022], ["O", 0.4417, 0.8894, 0.339], ["Al", 0.8098, 0.1756, 0.3095], ["Al", 0.11, 0.6779, 0.7536], ["O", 0.7257, 0.2453, 0.7647], ["O", 0.6269, 0.0078, 0.4103], ["Ti", 0.0068, 0.8987, 0.8012], ["Al", 0.5346, 0.4457, 0.7504], ["O", 0.9634, 0.5116, 0.7813], ["Ti", 0.7916, 0.6958, 0.4133], ["N", 0.1147, 0.0466, 0.4225], ["Ti", 0.1012, 0.8791, 0.672], ["O", 0.8725, 0.589, 0.6002], ["O", 0.9372, 0.2801, 0.7145], ["O", 0.3806, 0.0708, 0.3917], ["Al", 0.9879, 0.3045, 0.6428], ["Ti", 0.1763, 0.9326, 0.382], ["Al", 0.7387, 0.1834, 0.6985], ["O", 0.8567, 0.7839, 0.4748], ["O", 0.5347, 0.7163, 0.3129], ["O", 0.0599, 0.4973, 0.4021], ["O", 0.4085, 0.6487, 0.6055], ["Al", 0.8996, 0.9717, 0.6088], ["O", 0.114, 0.257, 0.4854], ["O", 0.8383, 0.9489, 0.7841], ["O", 0.6869, 0.9967, 0.8672], ["O", 0.7133, 0.327, 0.5452], ["O", 0.592, 0.5755, 0.4139], ["O", 0.7427, 0.0276, 0.7072], ["O", 0.137, 0.4828, 0.6606], ["O", 0.2359, 0.547, 0.3113], ["Ti", 0.0023, 0.7721, 0.278], ["Ti", 0.278, 0.9136, 0.5413], ["O", 0.7999, 0.2456, 0.6307], ["H", 0.1358, 0.7613, 0.2046], ["H", 0.5179, 0.4196, 0.3037], ["H", 0.002, 0.537, 0.281], ["H", 0.2973, 0.6757, 0.2267], ["H", 0.5872, 0.1734, 0.8868], ["H", 0.1711, 0.0923, 0.8727], ["H", 0.262, 0.123, 0.8172], ["H", 0.8669, 0.8658, 0.8984]]}, "definitions": "The barrier for holes is the channel's valence edge less the insulator's, and that for electrons is the insulator's conduction edge less the channel's. By our own rule, the glass's valence edge passes over one filled level for every 20 anions, which in oxides usually puts it 0.2 to 0.7 eV under the highest, and with nitrogen can put it further. Its conduction edge passes over up to as many empty levels that are spread over fewer than ten atoms.", "run_times": ["r²SCAN and HSE06 on the channel in our DFT code, 2 runs (3 to 12 atoms): 8 to 30 s each on 16 vCPUs (AMD EPYC, Intel Xeon).", "melt, quench and vibrations of the glass with PET-MAD, 6 runs (112 atoms): 2,227 to 2,305 s each on 4 vCPUs (AMD EPYC).", "r²SCAN relaxation of the glass in our DFT code, 6 runs (112 atoms): 220 to 938 s each on 16 vCPUs (AMD EPYC).", "levels of the glass in our DFT code, once with HSE06 and twice with dielectric-dependent PBE0, 6 runs (112 atoms): 280 to 652 s each on 16 vCPUs (AMD EPYC).", "melt and quench of the film with PET-MAD, 16 runs (140 atoms): 2,239 to 4,542 s each on 4 vCPUs (AMD EPYC).", "relaxation of the sheet on the film with PET-MAD and D3, 16 runs (176 atoms): 409 to 1,082 s each on 4 vCPUs (AMD EPYC).", "r²SCAN+rVV10 relaxation of the stack in our DFT code, 16 runs (176 atoms): 71 to 265 s each on 16 vCPUs (AMD EPYC, Intel Xeon)."]}